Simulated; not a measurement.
{"formula": "CdC4N2H4Cl2", "space_group": "C2/m", "property": "point defect", "of": {"defect": "Br on Cl's site"}, "method": {"name": "DD-RSH-CAM supercell at one k-point, with the atoms held where r²SCAN+rVV10 left them after a search in PBEsol, and corrected for its size", "program": "VASP 6.6.1, with our DFT code for the band gap and the permittivities, and pydefect 0.10.1 for the correction"}, "notes": ["Charges from +2 to −2 were calculated, in a supercell of 78 atoms whose images lie 9.9 Å apart. There, at one mean-value k-point, away from Γ, VASP relaxed 15 defect structures with PBEsol, and then, with r²SCAN+rVV10, the best at each charge that the defect held. A relaxation stops, often at its first step in the second functional, once it is predicted to gain under 4 meV more in the first or 8 meV in the second, and that gain is counted. One that runs out of steps may have up to 50 meV left. The size correction (after Kumagai and Oba) uses a static permittivity of 4.3 to 5.3 by axis.", "An electron that might trap itself beside it wasn't sought. Only the nearest neighbours are listed, so longer bonds may be left out.", "The remaining notes are on the crystal's structure and ground state.", "The gap in r²SCAN+rVV10 is typically 20 to 30% too narrow, by our tests."], "caution": "Some of these results are doubtful; see the notes after them.", "structure": {"cell": {"a": 11.722, "b": 7.524, "c": 3.725, "beta": 94.37}, "sites": [["Cd", "2a", 0, 0, 0], ["C", "8j", 0.0912, 0.4078, 0.9104], ["N", "4g", 0, 0.3164, 0], ["H", "8j", 0.1647, 0.3332, 0.8348], ["Cl", "4i", 0.1578, 0, 0.537]], "relaxed_in": "r²SCAN+rVV10", "starting_structure": "a measured one from the Crystallography Open Database"}, "values": {"host_band_gap_eV": 5.73, "stable_charges": null, "transition_levels": [{"charges": "+1/0", "above_valence_band_eV": null, "below_conduction_band_eV": null}]}, "ground_state": {"method": "r²SCAN+rVV10", "program": "our DFT code", "energy_above_hull_meV_per_atom": 196, "magnetic_order": "none"}, "notes_on_the_results": {"notes": ["VASP then ran DD-RSH-CAM on two of the defect's structures and on the perfect cell, with the atoms held. Those are the states that were stable in r²SCAN or might become so, and the hybrid hasn't tested any other charge. The valence-band top is the perfect cell's highest level, moved by r²SCAN's step from its k-point to the true top, and the gap of 5.7 eV is DD-RSH-CAM's by our DFT code. DD-RSH-CAM's share of exact exchange falls from 100% at short range to 32% at long range, which is the inverse of the crystal's electronic permittivity, and is half way between at 0.4 Å.", "The study in r²SCAN has these doubts. At a charge of +1 no opposite charge draws the hole, and the perfect crystal may trap one about as deeply, as it did in about half of our other such cases. So that charge's energy and levels aren't settled. Whether a charge more positive than 0 is stable isn't known, since that turns on an energy that this method can't give. The hybrid ran only on its structures, so a level beside a charge of +1 isn't settled here either.", "As the Fermi level rises through the gap, the defect's charge seems to go from +1 to 0. (+1/0) isn't settled, and came out 0.50 eV above the valence-band top and 5.23 eV below the conduction-band bottom. No negative state was found to be stable in the gap.", "Counting from the valence-band top, the study from r²SCAN+rVV10's energies, in HSE06's gap of 3.8 eV, has (+1/0) at 0.37 eV. That puts (+1/0) 3.48 eV below HSE06's conduction-band bottom. That study's energy at a charge of +1 isn't plain r²SCAN's, whose self-interaction tends to spread a carrier. The trapped hole's energy is taken from its orbital, as calculated in the same structure without that carrier. Not all of that study's levels are settled.", "At a charge of 0, it has 2 Cd at 2.72 to 2.76 Å and 6 H at 2.76 to 3.27 Å, where Cl had 2 Cd at 2.62 Å and 6 H at 2.74 to 3.26 Å. At a charge of +1, with one unpaired electron and 93% of the atoms' spin on one Br and one Cl, it has 5 H at 2.74 to 3.33 Å, 2 Cd at 2.81 to 3.15 Å and 1 Cl at 3.01 Å, where Cl had 2 Cd at 2.62 Å and 4 H at 2.74 to 2.87 Å, and lies 0.4 Å off the site.", "With self-interaction taken out, the study in r²SCAN traps a hole 0.37 eV from the valence-band top, at a charge of +1. Methods can differ by half an eV or more on such a carrier, even on one structure."], "on_the_method": {"known_error": "This sort of defect wasn't checked systematically, but donors' levels deeper than 0.1 eV were 0.4 eV from measured ones on average, and anion vacancies' 0.2 eV."}}, "run_times": {"this_property": ["Our DFT code, r²SCAN DFPT permittivity and Born charges with their ground state (13 atoms, 54 k-points, further k-points of its own for the field's response): 9 s on 16 vCPUs (AMD EPYC).", "Our DFT code, RPA@r²SCAN dielectric matrix at one q-point with its ground state (13 atoms, 3 k-points, 683 empty bands, 150 eV screening cutoff): 6 s on 16 vCPUs (AMD EPYC).", "Our DFT code, DD-RSH-CAM single point (13 atoms, 54 k-points): 16 s on 16 vCPUs (AMD EPYC).", "Our DFT code, DD-RSH-CAM's screened stand-in single point with band energies (13 atoms, 54 k-points, bands at 4 k-points): 89 s on 16 vCPUs (Intel Xeon).", "Our DFT code, r²SCAN single point, 2 runs (13 atoms): 7 s (54 k-points) and 14 s (240 k-points) on 4 vCPUs (AMD EPYC).", "Our DFT code, r²SCAN single point with band energies (13 atoms, 54 k-points, bands at 118 k-points): 6 s on 16 vCPUs (AMD EPYC).", "Our DFT code, r²SCAN single point with band energies, 2 runs (13 atoms, 54 k-points): 6 s (bands at 35 k-points) and 6 s (bands at 15 k-points) on 4 vCPUs (AMD EPYC).", "Our DFT code, HSE06 single point with band energies (13 atoms, 54 k-points, bands at 4 k-points): 40 s on 16 vCPUs (Intel Xeon).", "Our DFT code, r²SCAN single point with band energies (13 atoms, 135 k-points, bands at 4 k-points): 11 s on 4 vCPUs (AMD EPYC).", "Our DFT code, r²SCAN DFPT Γ-point phonons, permittivity and Born charges with their ground state (13 atoms, 54 k-points, further k-points of its own for the field's response): 19 s on 16 vCPUs (AMD EPYC).", "pydefect, finite-size charge corrections, 35 runs: 2 to 9 s each on 4 vCPUs, summing to 2.8 min.", "Its runs, timed or not, include those on the perfect crystal, and the semilocal search for the defect's structures."]}}